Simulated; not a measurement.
{"step": "Cu(hfac)2* → Cu(CF3C(O)CC(CF3)O)(hfac)* + H*", "covered_by": "C2H5*, 5 in the cell, or 2.7 a nm²", "abbreviations": {"hfac": "hexafluoroacetylacetonate, C5HO2F6"}, "face": "θ-CuAl₂(001)", "about": "Part of a network of reactions for the thermal atomic layer deposition of CuAl2 on itself. The slab was cut from the crystal at rev-vdW-DF2's lattice (a = 6.044, c = 4.870 Å), and is 7.1 Å thick, with its lowest 55% of atoms held and Al outermost. In rev-vdW-DF2 it had the lowest surface energy of 29 endings of 9 low-index faces that aren't polar, each in its smallest cell, at chemical potentials midway between those of the film's equilibria with its two neighbouring solids. In rev-vdW-DF2's tests of this slab with Cl, CO and an adatom, a finer k-mesh than the energies' moved an energy of adsorption by up to 0.07 eV (5.8%), a wider cell (where the site was the same) by 0.02 eV (1.8%), and more held layers by 0.10 eV (8.0%), where the percentages are of those energies' mean size. The film is taken to be this form of the crystal, though it may grow in another, or be amorphous.", "method": "Plane-wave PAW DFT in our DFT code. rev-vdW-DF2 made the structures and vibrations, from starts that learned potentials proposed, and r²SCAN+rVV10, optB88-vdW and RPBE are single points on those structures. optB88-vdW is close kin to rev-vdW-DF2, so their agreement shows little. RPBE has no dispersion, so it binds large fragments too weakly, to the slab and to each other. A star marks what is adsorbed. Energies are electronic, with no zero-point energy unless they say so. PET-MAD ran with D3 dispersion. The slab is Al80Cu30, with its lowest 60 atoms held, in a cell of 1.83 nm² by 25 Å, with a dipole correction. Its k-mesh is 2×2 shifted for structures and 3×3 for energies, which are extrapolated from a Gaussian smearing of 0.2 eV. Each energy had a search for lower electronic states. rev-vdW-DF2's also tested for a magnet, and the other methods have spin only where it found one. In a bond or a structure the slab's atoms are marked (s) and the layer's (l), and z is from the slab's highest atom under the layer alone. Atoms count as bonded within 1.22 times the sum of their covalent radii plus 0.1 Å, and hollows of different stacking aren't told apart. Wavenumbers are with the slab held still, so by the reduced mass the stretch of a bond to one of its atoms is too low, by up to about half where that atom is much the lighter. The layer is held still too, so the stretch of a heavy atom's bond to one of its light atoms can be several times too low. The layer's copies are spectators, and whatever the equation names is added to them. Every structure has that same count, which stay whole on the slab but are arranged anew, and its energy is taken against the layer alone, as its own search arranged it, which needn't be the lowest way. What is added can squeeze the spectators into the rest of a small cell, which can cost more than on a wide face at this coverage. Only a metal atom that is added, bare or in a complex, may bond to spectators, and not if one of its ligands is their like. Any other bond to one counts as another species, and so as another step. Whether such a layer would form, or last at a process's temperature, isn't tested here. Each reactant and product is at its lowest found, in a cell of its own with the whole layer. But Cu(hfac)2* was sought by landing the free molecule, so a lower form may lie behind a barrier. A path may pass through such a form, and the values still count from the given one.", "the_layer_alone_in_rev-vdW-DF2": {"copies_by_their_bonds": {"C to 1 Al": 5}}, "search": "The learned potential PET-MAD began 18 scans and 40 guesses with the bonds half made, tried tops in 64 further arrangements of the spectators, and refined the lowest. DFT tried 2 of its lowest paths, and a lower one may exist. Moves between sites, of the spectators too, are taken to be faster than the step.", "known_errors": ["Against 15 barriers of small molecules on Ru, Rh, Ir and NiAl, derived from measurements (three are those of functionals that match molecular beams, one of them RPBE), the mean absolute error was 0.41 eV (46% of the mean size) in rev-vdW-DF2, 0.50 (55%) in r²SCAN+rVV10, 0.35 (39%) in optB88-vdW and 0.16 (18%) in RPBE. On average rev-vdW-DF2 put the 7 from the gas 0.56 eV (77%) too low, the 5 splittings on the surface 0.29 eV (31%) too low and the 3 recombinations 0.28 eV (22%) too high. In rev-vdW-DF2, 29 differences between them of over 0.2 eV (0.87 on average) were 58% off, and 86% had the right sign. So rev-vdW-DF2 missed our pass mark (0.2 eV and 25%, with differences under 50% off and 85% right in sign). RPBE met it. Trends between faces are barely tested. No measured case had a halogen, a precursor or a large ligand, or was on Mo or a silicide.", "In all 26 whole reactions that were checked against tabulated enthalpies (of metal halides, carbonyls and RuO₄), all four methods put the way from the gaseous precursor to the film too far uphill, by a mean 1.6 to 1.9 eV a molecule (47% to 57% of the mean size). Their spread doesn't show this error, and how it's shared among the steps is unknown.", "That check is of clean faces. Among spectators only two values were checked, water's binding among O on Ru and CO's barrier to burning among O on Rh (with 0.44 of a layer, against the measured 0.5), and the mean absolute error was 0.18 eV (20% of the mean size) in rev-vdW-DF2, 0.33 (37%) in r²SCAN+rVV10, 0.18 (21%) in optB88-vdW and 0.27 (30%) in RPBE. These are too few for a pass.", "A lower arrangement may exist. A fragment that is no step's reactant has seldom had such a start.", "Of 161 random states and tops on covered faces, a search twice as long from another seed found one lower by over 0.1 eV for 29 (18%), by 1.12 eV at most, and only a higher one for 25. It found one for 1 of the 2 that had none.", "In 14 random cases with no spin in the narrower cells, VASP's r²SCAN+rVV10 gave the saddles' heights over their two ends within 0.008 eV of this program's on average (1.0% of their mean size), and 0.04 eV at worst."], "outcome": "The top is a saddle that was converged on DFT's forces, with a negative curvature along its mode. DFT relaxations from its two sides gave the structures before and after it. Those could stop at 0.05 eV/Å, so either may be a shelf and no true minimum.", "top_above_the_reactants_eV": {"covered": {"r²SCAN+rVV10": 2.96, "optB88-vdW": 2.85, "RPBE": 3.09}, "clean": {"rev-vdW-DF2": 2.24, "r²SCAN+rVV10": 2.59, "optB88-vdW": 2.13, "RPBE": 2.33}}, "top_above_the_free_molecule_eV": {"covered": {"r²SCAN+rVV10": -3.33, "optB88-vdW": -3.5, "RPBE": 1.51, "signs": "differ, but only by RPBE's"}, "clean": {"rev-vdW-DF2": -3.92, "r²SCAN+rVV10": -3.91, "optB88-vdW": -4.46, "RPBE": -0.94}}, "rise_of_the_top_from_the_clean_face_eV": {"r²SCAN+rVV10": 0.58, "optB88-vdW": 0.96, "RPBE": 2.45, "signs": "agree"}, "entrance": "PET-MAD pressed the molecule through the layer onto the slab and lifted it off in several ways, and DFT relaxed only the highest point of the lowest one or two, with the height of its centre held and springs that keep its bonds from stretching far, which can raise it. A point whose layer then moved by over 0.8 Å is passed over, so the easiest way in may be lower. It lay 5.0 Å from the slab, and at -0.31 eV against the free molecule in rev-vdW-DF2. So no clear barrier over the gas was seen, but the potential may hide one further in. The layer moved by up to 0.5 Å in that relaxation, so a point further in may lie higher.", "rates": {"about": "By transition-state theory, at kT/h over the highest in free energy of the top and the two sides, with no tunnelling, diffusion or count of equivalent paths. Where two fragments meet, a constant is per site, and is to be multiplied by both coverages. The adsorbate's atoms vibrate harmonically on a rigid slab, with imaginary modes and those under 50 cm⁻¹ raised to that, which understates the entropy of what is loosely bound. They leave out the layer's own vibrations and the entropy of its arrangements. The products apart have no energy here, so no rise to them is counted.", "°C": [200, 300, 400], "forward": {"rev-vdW-DF2_zero_point_change_to_the_top_eV": -0.22, "rev-vdW-DF2_prefactor_over_the_top_at_300_°C_per_s": "6.8e+12", "log10_rate_constant_per_s": {"rev-vdW-DF2": [-15.0, -10.1, -6.6], "r²SCAN+rVV10": [-16.5, -11.3, -7.6], "optB88-vdW": [-15.3, -10.3, -6.8], "RPBE": [-17.9, -12.4, -8.6], "range": [2.9, 2.3, 2.0], "range_without_RPBE": [1.5, 1.2, 1.0]}}, "from_the_gas": {"about": "Of an ideal gas that is trapped at every collision, and then either leaves or takes this step, on 15 sites a nm². It assumes a free way to where the path begins, which may be a ready hole in the layer, so the real chance may be orders of magnitude lower.", "collisions_per_site_and_s_at_10_Pa": [3700.0, 3400.0, 3100.0], "log10_chance_per_collision_if_the_way_in_is_free": {"rev-vdW-DF2": [0.0, 0.0, 0.0], "r²SCAN+rVV10": [0.0, 0.0, 0.0], "optB88-vdW": [0.0, 0.0, 0.0], "RPBE": [-21.7, -19.3, -17.5], "range": [21.7, 19.3, 17.5], "range_without_RPBE": [0.0, 0.0, 0.0]}}}, "in_rev-vdW-DF2": {"apart": {"Cu(hfac)2*": "Cu to 4 Al and 1 Cu; O to 1 Al (×3); C to 1 Al (×2); F to 1 Al; O to 2 Al"}, "along_the_path": {"before": {"eV_against_the_top_on_the_structures_mesh": -2.81, "parting_C4–H5_Å": 1.09, "bonded": "Cu to 4 Al and 1 Cu; O to 1 Al (×3); C to 1 Al (×2); O to 2 Al"}, "top": {"eV_against_the_top_on_the_structures_mesh": 0.0, "parting_C4–H5_Å": 1.79, "bonded": "Cu to 4 Al and 1 Cu; O to 1 Al (×3); C to 1 Al (×3); H to 1 Al; O to 2 Al"}, "after": {"eV_against_the_top_on_the_structures_mesh": -4.2, "parting_C4–H5_Å": 4.42, "bonded": "Cu to 4 Al and 1 Cu; O to 1 Al (×3); C to 2 Al; H to 2 Al; F to 1 Al; C to 1 Al; O to 2 Al"}}, "at_the_top": {"bonds_to_the_slab_Å": {"Cu1–Cu(s)": [2.43], "Cu1–Al(s)": [2.58, 2.59, 2.68, 2.87], "O2–Al(s)": [1.83], "C4–Al(s)": [2.52], "H5–Al(s)": [1.77], "C6–Al(s)": [2.11], "O7–Al(s)": [1.77], "O16–Al(s)": [1.84], "C20–Al(s)": [2.16], "O21–Al(s)": [1.85, 1.95]}, "own_bonds_Å": {"Cu1–O2": 2.07, "O2–C3": 1.42, "C3–C4": 1.34, "C4–C6": 1.45, "Cu1–O7": 2.18, "C6–O7": 1.46, "C6–C8": 1.52, "C8–F9": 1.34, "C8–F10": 1.4, "C8–F11": 1.35, "C3–C12": 1.49, "C12–F13": 1.34, "C12–F14": 1.41, "C12–F15": 1.36, "Cu1–O16": 2.14, "O16–C17": 1.35, "C17–C18": 1.34, "C18–C20": 1.49, "C20–O21": 1.49, "C20–C22": 1.53, "C22–F23": 1.38, "C22–F24": 1.35, "C22–F25": 1.35, "C17–C26": 1.51, "C26–F27": 1.37, "C26–F28": 1.36, "C26–F29": 1.35}, "bader_charge_e": -5.75, "bader_charges_e": {"Cu1": 0.27, "O2": -1.28, "C3": 0.41, "C4": -0.13, "C6": -0.06, "O7": -1.27, "C8": 1.68, "F9": -0.65, "F10": -0.67, "F11": -0.62, "C12": 1.66, "F13": -0.64, "F14": -0.65, "F15": -0.62, "O16": -1.32, "C17": 0.56, "C18": -0.01, "C20": -0.08, "O21": -1.41, "C22": 1.69, "F23": -0.68, "F24": -0.62, "F25": -0.63, "C26": 1.73, "F27": -0.63, "F28": -0.62, "F29": -0.63}, "work_function_eV": {"the_layer_alone": 4.24, "with_it": 4.87}, "wavenumbers_cm-1": "1012i 38 43 46 53 58 62 64 70 76 84 90 97 103 112 123 130 142 148 159 172 182 195 209 230 245 255 277 286 316 328 330 359 366 382 394 414 452 468 471 479 483 495 507 518 520 546 561 585 595 608 620 624 659 669 683 685 725 732 738 762 784 825 843 865 879 923 955 974 1002 1036 1055 1064 1087 1101 1110 1121 1125 1163 1186 1250 1261 1329 1405 1566 1658 3120", "to_the_nearest_spectators_Å": ["F9–H(l) 2.25", "F15–H(l) 2.31", "F14–H(l) 2.33"]}}, "notes": ["Cu(hfac)2* is bound differently on the clean face (Cu to 4 Al and 1 Cu; O to 1 Al (×3); C to 1 Al (×2); F to 1 Al; O to 2 Al), so the two faces' values are of unlike states.", "Past the top further bonds part, to give Cu(CF2C(O)CC(CF3)O)(hfac)* + F* + H*, so the path doesn't end at the equation's products.", "The two faces' tops are bound in unlike ways, so their difference includes a change of path."], "doubts": ["Some of these results are doubtful; see the notes after them."], "notes_on_the_results": {"doubts": ["Cu(hfac)2*, with the layer, moves an atom of the slab by about 1.07 Å, so it doesn't simply lie on the face as that was cut.", "On PET-MAD 9 of 56 starts of Cu(hfac)2* broke up, so it may split where it reaches the slab, as most of those starts put it in a ready hole in the layer. Its state is only the lowest that stayed whole.", "On PET-MAD 41 of 112 starts of Cu(hfac)2* on the clean face broke up, so it may split as it lands. Its state is only the lowest that stayed whole.", "The top, with the layer, moves an atom of the slab by about 0.98 Å, so it doesn't simply lie on the face as that was cut.", "The clean face's top moves an atom of the slab by 0.8 Å, so it doesn't simply lie on the face as that was cut."]}, "run_times": ["a search for a fragment's layers with the learned potential PET-MAD (250 atoms): 13,438 s on 16 vCPUs (AMD EPYC).", "anneals by molecular dynamics, and relaxations with a learned potential, and not DFT (145 atoms): 63 s on one shared H100.", "relaxations with a learned potential, and not DFT (145 atoms): 2 s on one shared H100.", "rev-vdW-DF2 relaxation of a slab in our DFT code, 5 runs (145 atoms): 210 to 889 s each on 16 vCPUs (AMD EPYC, Intel Xeon).", "rev-vdW-DF2 single point on a slab in our DFT code, with a search for lower electronic states, 2 runs (145 atoms): 80 to 715 s each on 16 vCPUs (Intel Xeon).", "a search for a fragment's poses with the learned potential PET-MAD (139 atoms): 3,090 s on 16 vCPUs (AMD EPYC).", "a search for a step's saddles with the learned potential PET-MAD, 2 runs (139 to 174 atoms): 3,130 to 5,433 s each on 16 vCPUs (AMD EPYC).", "a search for a fragment's poses among spectators with the learned potential PET-MAD (174 atoms): 3,448 s on 16 vCPUs (Intel Xeon).", "rev-vdW-DF2 search for a saddle and its ends in our DFT code, with the learned potential PET-MAD choosing the steps (174 atoms): 7,646 s on 16 vCPUs (AMD EPYC).", "r²SCAN+rVV10 single point on a slab in our DFT code, with a search for lower electronic states, 2 runs (145 to 174 atoms): 206 to 223 s each on 16 vCPUs (AMD EPYC).", "optB88-vdW single point on a slab in our DFT code, with a search for lower electronic states, 2 runs (145 to 174 atoms): 91 to 103 s each on 16 vCPUs (AMD EPYC, Intel Xeon).", "RPBE single point on a slab in our DFT code, with a search for lower electronic states, 2 runs (145 to 174 atoms): 69 to 117 s each on 16 vCPUs (AMD EPYC).", "rev-vdW-DF2 single point on a slab in our DFT code, with a search for lower electronic states (174 atoms): 216 s on 32 vCPUs (AMD EPYC).", "rev-vdW-DF2 force constants of an adsorbate by finite differences in our DFT code, 5 runs (174 atoms): 1,759 to 4,878 s each on 16 vCPUs (AMD EPYC, Intel Xeon)."]}